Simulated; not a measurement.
{"title": "I* + H* → HI(g), at an adatom and the nearest rest atom (Si–I and Ge–H) on Si(111)-2×2 with adatoms", "sort": "recombinative desorption", "process": "epitaxy on Si from the vapour, or its doping, pretreatment or contamination", "equation": "I* + H* → HI(g)", "surface": "Si(111)-2×2 with adatoms: one adatom over a second-layer atom (the T4 site) and one rest atom in each 2×2 unit, as a model of the clean face's larger reconstruction. It is clean but for the reacting site. The site is an adatom and the nearest rest atom (Si and Ge), of which the first bears I and the second H. In the equation, * marks a group on the surface.", "series": [{"series": "recombinative desorption, as the reaction changes (crystal: Si; face: (111)-2×2 with adatoms; cover of the other sites: none; site: an adatom and the nearest rest atom; site's atoms: Si and Ge)", "what_changes": "the reaction", "here": "I* + H* → HI(g), at an adatom and the nearest rest atom (Si–I and Ge–H)"}, {"series": "recombinative desorption, as the face changes (reaction: I* + H* → HI(g); crystal: Si; cover of the other sites: none; site's atoms: Si and Ge)", "what_changes": "the face", "here": "(111)-2×2 with adatoms, at an adatom and the nearest rest atom (Si–I and Ge–H)"}, {"series": "recombinative desorption, as the site's atoms change (reaction: I* + H* → HI(g); crystal: Si; face: (111)-2×2 with adatoms; cover of the other sites: none; site: an adatom and the nearest rest atom)", "what_changes": "the site's atoms", "here": "at an adatom and the nearest rest atom (Si–I and Ge–H)"}], "method": {"slab": "The slab has 8 atomic layers, and was built at the bulk's r²SCAN+rVV10 lattice constants. Its lowest two layers are held, as is the underside's ending of H. The top's reconstruction and cover were chosen, and weren't tested against others. For this record DFT relaxed all but the 36 held atoms of the slab's 113 (GeSi₉₈H₁₃I), in a periodic cell of 13.31 by 13.31 Å at 60° (1.54 nm²) that is 27.5 Å high.", "dft": "Plane-wave PAW DFT in our DFT code, with a cutoff of 510 eV (around which the plane waves fade out), a 2×2 mesh of k-points shifted from Γ by 0.5 and 0.5 of a step, Gaussian smearing of 0.02 eV and a dipole correction. Each gas is one molecule in a box, at the same cutoff. Structures were converged on r²SCAN+rVV10's own forces, to 0.03 eV/Å unless a doubt says otherwise, by our optimiser, in which a learned potential only chooses the next point. Each energy is then a single point with a search for lower electronic states, magnetic ones included. The values in HSE06-D3(BJ), rev-vdW-DF2 and RPBE are such single points on r²SCAN+rVV10's structures, and not those methods' own minima or saddles. RPBE has no dispersion term, so can put a state that dispersion binds, as it does a large adsorbed molecule, far too high.", "search": "Paths were searched with the potential PET-MAD (PET-MAD-S 1.6, learned from r²SCAN without spin), with D3(BJ) added. From 2 choices of reacting atoms it relaxed 123 poses with the bonds half made, tried to climb from 10 of them to saddles, and drove the bonds from 10 other starts, and found 15 paths, repeats included. 2 of the lowest paths were then tried in DFT. The record gives one that runs downhill from the gas if there is one, and otherwise the lowest, preferring those without side reactions. A lower path, or another reaction altogether, may exist.", "zero_point_terms": "They are harmonic, from the vibrations of 11 atoms at and around the reacting bonds, with all the others held. Each is for r²SCAN+rVV10's own states, and needn't suit a method whose value is between others."}, "known_errors": ["This sort of step missed our check against measurements. Against 6 measured barriers to the desorption of H₂ from Si, Ge and diamond, and of HCl and HBr from Ge, with zero-point terms added and the lowest of our mechanisms for each, r²SCAN+rVV10 was off by 0.33 eV on average (15% of their mean size), and too high in 4. On the same structures the error was 0.34 eV (15%) in HSE06-D3(BJ), 0.43 eV (19%) in rev-vdW-DF2, 0.49 eV (21%) in RPBE. Of 8 differences over 0.3 eV between those cases, r²SCAN+rVV10 had the right sign in 8, and was off by 0.63 eV (39%) on average. Most of the references rest on desorption peaks with an assumed prefactor, and are uncertain by about 15%. The largest misses, on diamond, are each for one mechanism. ", "In 94 random steps of this kind, a second search with two to four times the tries found a path more than 0.1 eV lower, or one with no barrier, in 6, where barriers averaged 1.0 eV. Six slower ones hadn't ended, and neither search can find a mechanism that wasn't among its routes.", "On our structures, mostly of non-metals, VASP's single points repeated 133 of r²SCAN+rVV10's barriers to 0.008 eV on average (1% of their mean size), and 159 reaction energies to 0.012 eV (1%). A finer k-mesh moved such values by under 0.01 eV on average (under 1%), and by 0.17 eV at most.", "Energies are electronic ones, extrapolated to no smearing, with no zero-point, thermal or entropy terms and no spin–orbit coupling. They hold for this slab and coverage, and the slab's size wasn't varied for this case."], "reacting_bonds": {"site_and_mechanism": "the two groups join and leave", "bonds_to_form": ["I112–H113"], "bonds_to_break": ["Ge3–H113"], "bonds_free_to_break_or_stay": ["Si110–I112"]}, "outcome": "No saddle was found. The atoms were dragged into the product's bonding, and fell out of it when they were let go. So as far as it was followed, the step needs only the rise to the products apart. The rest of the way to the gas wasn't calculated.", "values": [{"quantity": "rise with no saddle", "definition": "The energy of the products apart less that of the surface before the step. r²SCAN+rVV10 found no saddle on the way. The other methods didn't test for one.", "eV": {"r²SCAN+rVV10": 2.27, "HSE06-D3(BJ)": 2.43, "rev-vdW-DF2": 1.97, "RPBE": 1.76}, "agreement": "The slab's 3 methods with dispersion span 0.46 eV, or 20% of r²SCAN+rVV10's value.", "zero_point_term_to_add_eV": {"r²SCAN+rVV10": -0.1}}, {"quantity": "reaction energy", "definition": "The energy of the products apart less that of the surface before the step. It's negative where the step releases energy. The surface after is the lowest of 2 relaxed forms.", "eV": {"r²SCAN+rVV10": 2.27, "HSE06-D3(BJ)": 2.43, "rev-vdW-DF2": 1.97, "RPBE": 1.76}, "agreement": "The slab's 3 methods with dispersion agree on the sign, and span 0.46 eV, or 20% of r²SCAN+rVV10's value. RPBE, without dispersion, has the same sign as r²SCAN+rVV10.", "zero_point_term_to_add_eV": {"r²SCAN+rVV10": -0.1}}], "states": {"about": "All of these are r²SCAN+rVV10's, unless a key names another method. An atom's number is its place in the cell, and a bonded neighbour is any atom within about 1.3 times the sum of the covalent radii, which at a saddle can be a mere contact. Energies count from the surface before the step, with any arriving gas far away. Stiff vibrations are the harmonic ones above 1300 cm⁻¹, of the atoms around the reacting bonds alone. Bader's charges are left out where their basins were doubtful, and on a slab with covalent bonds between like atoms, where their signs can mislead. Löwdin's are on another scale, and are too positive by the electrons that their orbitals miss, as their mean shows. A slab's gap and edges are those of the whole thin slab at its k-points, surface states and underside included, so they aren't the material's own. Those points omit Γ, so they can overstate even the slab's gap, and serve only to compare states. Where a molecule has no bound empty level, its LUMO is a state of its box. The dipole is the whole cell's, and is positive where its positive end is on top.", "in_order": [{"state": "the surface before the step", "is": "a minimum", "energy_eV": 0.0, "lengths_Å": {"I112–H113": 4.94, "Ge3–H113": 1.54, "Si110–I112": 2.48}, "stiff_vibrations_per_cm": [2067], "bonded_neighbours_Å": {"Ge3": "H113 1.54, Si15 2.37, Si14 2.37, Si17 2.37", "Si110": "Si2 2.46, Si4 2.46, Si6 2.46, Si16 2.65, I112 2.48", "I112": "Si110 2.48", "H113": "Ge3 1.54"}, "loewdin_charges_e": {"Ge3": 0.03, "Si110": 0.21, "I112": -0.1, "H113": -0.01, "mean of all atoms": 0.04}, "gap_eV": {"r²SCAN+rVV10": 0.72, "HSE06-D3(BJ)": 1.03}, "band_edges_from_the_vacuum_eV": {"r²SCAN+rVV10": {"highest_filled": -5.22, "lowest_empty": -4.5}, "HSE06-D3(BJ)": {"highest_filled": -5.38, "lowest_empty": -4.34}}, "dipole_e_Å": -0.32}, {"state": "the path's start", "is": "a minimum", "energy_eV": 0.0, "lengths_Å": {"I112–H113": 4.94, "Ge3–H113": 1.54, "Si110–I112": 2.48}}, {"state": "the path's end", "is": "no minimum, but the point to which the atoms were dragged", "energy_eV": 2.1, "lengths_Å": {"I112–H113": 1.62, "Ge3–H113": 3.56, "Si110–I112": 4.34}}, {"state": "the surface after the step", "is": "a minimum", "bonded_neighbours_Å": {"Ge3": "Si14 2.42, Si17 2.42, Si15 2.42", "Si110": "Si16 2.40, Si4 2.47, Si2 2.47, Si6 2.47"}, "loewdin_charges_e": {"Ge3": -0.21, "Si110": 0.15, "mean of all atoms": 0.04}, "gap_eV": {"r²SCAN+rVV10": 0.8, "HSE06-D3(BJ)": 1.12}, "band_edges_from_the_vacuum_eV": {"r²SCAN+rVV10": {"highest_filled": -5.1, "lowest_empty": -4.3}, "HSE06-D3(BJ)": {"highest_filled": -5.23, "lowest_empty": -4.1}}, "dipole_e_Å": -0.21}, {"state": "the leaving gas", "is": "a molecule of HI", "lengths_Å": {"I112–H113": 1.61}, "stiff_vibrations_per_cm": [2319], "bonded_neighbours_Å": {"I112": "H113 1.61", "H113": "I112 1.61"}, "loewdin_charges_e": {"I112": -0.04, "H113": 0.11, "mean of all atoms": 0.04}, "homo_lumo_gap_eV": {"r²SCAN+rVV10": 5.62, "HSE06-D3(BJ)": 6.2}}]}, "structures": {"about": "Positions in Å of the reacting groups and the atoms that hold them, with the vacuum along +z. The slab is periodic in its plane, so two bonded atoms may be printed a cell apart. The minima and saddles are r²SCAN+rVV10's.", "the path's start": "Si2 9.01 0.16 17.64; Ge3 5.55 1.92 17.79; Si4 12.01 1.92 17.64; Si6 9.01 3.69 17.64; Si14 6.70 -0.01 17.03; Si15 3.31 1.92 17.01; Si16 9.99 1.92 16.41; Si17 6.70 3.85 17.03; Si110 9.99 1.92 19.05; I112 9.96 1.93 21.53; H113 5.53 1.92 19.33", "the surface after the step": "Si2 8.94 0.09 17.57; Ge3 5.55 1.92 18.27; Si4 12.09 1.92 17.57; Si6 8.93 3.76 17.57; Si14 6.59 0.11 17.06; Si15 3.46 1.93 17.06; Si16 9.98 1.93 16.45; Si17 6.59 3.74 17.06; Si110 9.98 1.92 18.85"}, "run_times": ["relaxations with the learned potential PET-MAD and D3(BJ) (113 atoms): 48 s on 8 vCPUs (AMD EPYC).", "search for the step's paths with the learned potential PET-MAD and D3(BJ) (113 atoms): 1,451 s on 16 vCPUs (AMD EPYC).", "r²SCAN+rVV10 relaxation in our DFT code, with the learned potential PET-MAD choosing the steps, 3 runs (111 to 113 atoms): 122 to 223 s each on 16 vCPUs (AMD EPYC, Intel Xeon).", "r²SCAN+rVV10 single point in our DFT code, with a search for lower electronic states, 6 runs (111 to 113 atoms): 193 to 562 s each on 16 vCPUs (AMD EPYC, AMD EPYC 9755, Intel Xeon, Intel Xeon 6975P-C).", "r²SCAN+rVV10 search for saddles and their ends in our DFT code, with the learned potential PET-MAD choosing the steps (113 atoms): 18,333 s on 16 vCPUs (Intel Xeon).", "r²SCAN+rVV10 relaxation of a molecule in our DFT code, with the learned potential PET-MAD choosing the steps (2 atoms): 30 s on 8 vCPUs (Intel Xeon).", "r²SCAN+rVV10 single point of a molecule in our DFT code, with a search for lower electronic states (2 atoms): 70 s on 8 vCPUs (Intel Xeon).", "rev-vdW-DF2 single point of a molecule in our DFT code, with a search for lower electronic states (2 atoms): 13 s on 8 vCPUs (AMD EPYC).", "RPBE single point of a molecule in our DFT code, with a search for lower electronic states (2 atoms): 8 s on 8 vCPUs (Intel Xeon).", "HSE06-D3(BJ) single point of a molecule in our DFT code, with a search for lower electronic states (2 atoms): 13 s on 8 vCPUs (Intel Xeon).", "rev-vdW-DF2 single point in our DFT code, with a search for lower electronic states, 2 runs (111 to 113 atoms): 109 to 134 s each on 16 vCPUs (AMD EPYC).", "RPBE single point in our DFT code, with a search for lower electronic states, 2 runs (111 to 113 atoms): 78 to 175 s each on 16 vCPUs (AMD EPYC, Intel Xeon).", "HSE06-D3(BJ) single point in our DFT code, with a search for lower electronic states, 2 runs (111 to 113 atoms): 19 s each on one H100.", "r²SCAN+rVV10 force constants by finite differences in our DFT code, 2 runs (111 to 113 atoms): 781 to 975 s each on 16 vCPUs (AMD EPYC, Intel Xeon).", "r²SCAN+rVV10 force constants by finite differences in our DFT code (2 atoms): 31 s on 8 vCPUs (Intel Xeon)."]}